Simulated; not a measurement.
{"film": "amorphous InGaZnO₄ of low density (5.53 g/cm³)", "defect": "one added H", "method": "Plane-wave PAW DFT in VASP 6.6.1, with the potentials In_d, Ga_d_GW, Zn, O and H, at 450 eV, in a periodic amorphous cell of about 72 metal atoms, made self-consistent at the one k-point (¼, ¼, ¼). Each run begins with a rough one in PBEsol, which in a charged cell gives a BRMIX warning, as it starts from neutral atoms. Every run is a single point at a structure that r²SCAN relaxed in our DFT code, in a cell that a learned potential had quenched. A defect's structure is a minimum from a search about one site. It needn't be the lowest there, nor its charge the stable one. The cell has one defect for about 100 O, and a uniform background cancels any charge. Its O are matched to the perfect film's by the least movement, which also names any vacant site, and a distance from the defect is from the nearest of that site and its H. r²SCAN and LAK are meta-GGAs, and HSE06 is a screened hybrid. A hyperfine coupling, as ESR or ENDOR sees it, is between the cell's one unpaired electron and a nucleus, with the atoms at rest, scalar relativity and no spin–orbit coupling. It has an isotropic (Fermi contact) part and a dipolar one, and its principal values include both. The core's polarisation is included for O, and left out for the metals. The nuclear g-factors are 5.586 for ¹H, −0.758 for ¹⁷O, 1.231 for ¹¹⁵In, 1.344 for ⁶⁹Ga and 0.350 for ⁶⁷Zn, from PySCF's table. An atom's spin is that within its own sphere, so the atoms' spins add up to less than one, and H's small sphere holds only about 37% of a neutral H atom's. The spread is the share of the atoms over which the spin lies, by the participation ratio of their spins' sizes. The pattern's standard deviation is that in field of all the ESR lines together, resolved splittings included, from the couplings of all the cell's In, Ga and H, taken as those isotopes, over all directions, at a g of 2 and in a much greater field. It isn't one line's width, and where one nucleus gives most of it, ESR may see separate lines. In, Ga and Zn count as bonded to O within 2.65, 2.35 and 2.5 Å, and to H within 2.45, 2.2 and 2.25, and H to O within 1.3.", "film's_making": "The film is modelled by 8 cubic, periodic and stoichiometric cells of 168 atoms, with no surface and no hydrogen of their own. A learned potential cooled each from a melt, at 10 K/ps from 1,900 to 700 K, in a swollen box that it then released, which left it less dense, with wider voids. r²SCAN relaxed the cells to zero pressure, though a cube keeps a shear stress of about 1 GPa, and aged them: it put a vacancy (neutral, and +2) or a proton at each O, or a hydride beside each metal atom, relaxed, undid that and relaxed again, and kept any form that was over 0.04 eV lower with no O–O or metal–metal bond. A wider search can still find lower ones. A sputtered or ALD film isn't made so, and its structure may differ.", "known_errors": "Such a form is almost never the stable one, and many sites have none. Of about 2,100, 99% lay over the mean of the two neighbouring charges in HSE06, and a neutral H atom by 1.7 to 3.2 eV. In eight small radicals in r²SCAN, each element's largest principal values were on average within 3% of those of PySCF with all electrons. In another, whose spin lies in a p orbital of O, r²SCAN's isotropic part there was 50% too large, and HSE06's 4%. At a Zn with spin in its d shell, the core's term that is left out can exceed the isotropic coupling. In six defects' cells in r²SCAN, four k-points moved the largest isotropic coupling by at most 3%, though in three the gap closed, so a larger cell, which wasn't tried, might not hold the electron so. LAK's and HSE06's values are at r²SCAN's structure, and would differ at their own. No second code has repeated a film.", "lab_check": "Against the largest principal values at ten nuclei, of interstitial Zn in ZnSe, H in CaF₂, muonium in MgO and the radicals ZnH, GaO and InO, HSE06's median miss was 5%, with eight within 30%, which passes our bars of 15% and three quarters. r²SCAN's was 5%, and LAK's 6%. But the only Ga and In among them, in GaO and InO, were 46 and 68% too small in HSE06, 30 and 44% in r²SCAN, and 10 and 12% in LAK. We found no measured coupling of a vacancy, or in a film.", "series": "Hyperfine couplings: added H atoms in amorphous InGaZnO₄ of low density (5.53 g/cm³)", "cell": {"name": "cell 6, site 156", "atoms_with_no_defect": "In24 Ga24 Zn24 O96", "side_Å": 13.27, "film's_density_g/cm³": 5.53}, "charge": "0", "hydrogen_is": "H on metal", "about_this_form": ["This form is a minimum in r²SCAN, but not in HSE06. Relaxing it in HSE06 in our DFT code led to another structure, with a move of 1.3 Å and a formation energy about 2.8 eV lower, whose highest electron lies in the conduction band. All values here, HSE06's included, are at r²SCAN's structure."], "electrons": "one fewer than O²⁻, OH⁻, H⁻ and H₂ need, as with a neutral H atom or a hole on O", "energy_over_the_mean_of_the_two_neighbouring_charges'_forms_(at_−1,_the_one_that_was_searched_as_H⁻_on_metal)_in_HSE06_in_dft,_which_is_positive_if_this_form_is_never_the_stable_one_eV": 2.34, "spin's_spread": {"r²SCAN": 0.028, "LAK": 0.027, "HSE06": 0.024}, "atom_with_the_most_spin_in_its_sphere": {"r²SCAN": "O 156", "LAK": "O 156", "HSE06": "O 156"}, "nuclei,_which_are_any_H_and_the_atoms_with_the_most_spin_or_contact_density": [{"nucleus": "¹H of atom 168", "neighbours_(and_how_many_O_each_metal_has)": "Zn at 1.78 Å (4 O), In at 2.15 Å (6 O); nearest O at 2.10 and 2.46 Å", "spin_in_s,_p_and_d": {"r²SCAN": "0.216 0.000 0.000", "LAK": "0.217 0.000 0.000", "HSE06": "0.228 0.000 0.000"}, "isotropic_coupling_MHz": {"HSE06": 869}, "principal_values_MHz": {"HSE06": [864, 870, 874]}}, {"nucleus": "¹⁷O of atom 156", "neighbours_(and_how_many_O_each_metal_has)": "Zn at 2.09 Å (4 O), In at 2.28 Å (6 O), In at 2.30 Å (6 O), In at 2.40 Å (5 O), In at 2.46 Å (5 O); H at 2.10 Å", "from_the_defect_Å": 2.1, "in_the_perfect_film": "Zn at 1.98 Å (4 O), In at 2.15 Å (6 O), In at 2.40 Å (6 O), In at 2.40 Å (5 O)", "moved_from_there_Å": 0.35, "spin_in_s,_p_and_d": {"r²SCAN": "0.009 0.250 0.000", "LAK": "0.011 0.268 0.000", "HSE06": "0.011 0.270 0.000"}, "isotropic_coupling_MHz": {"HSE06": -70}, "principal_values_MHz": {"HSE06": [-19, -19, -172]}}, {"nucleus": "¹⁷O of atom 95", "neighbours_(and_how_many_O_each_metal_has)": "Ga at 1.86 Å (4 O), In at 2.10 Å (5 O), In at 2.10 Å (4 O)", "from_the_defect_Å": 2.46, "in_the_perfect_film": "Ga at 1.86 Å (4 O), In at 2.10 Å (4 O), In at 2.10 Å (5 O)", "moved_from_there_Å": 0.06, "spin_in_s,_p_and_d": {"r²SCAN": "0.003 0.044 0.000", "LAK": "0.003 0.047 0.000", "HSE06": "0.002 0.038 0.000"}, "isotropic_coupling_MHz": {"HSE06": -18.1}, "principal_values_MHz": {"HSE06": [-10.4, -10.5, -33.4]}}, {"nucleus": "⁶⁷Zn of atom 61", "neighbours": "O at 1.98, 2.03, 2.05 and 2.09 Å; H at 1.78 Å; nearest metal Zn at 2.85 Å", "from_the_defect_Å": 1.78, "in_the_perfect_film": "O at 1.94, 1.98, 2.05 and 2.07 Å; nearest metal Zn at 2.83 Å", "moved_from_there_Å": 0.06, "spin_in_s,_p_and_d": {"r²SCAN": "-0.009 -0.001 0.052", "LAK": "-0.010 -0.003 0.054", "HSE06": "-0.009 0.000 0.043"}, "isotropic_coupling_MHz": {"HSE06": -40.5}, "principal_values_MHz": {"HSE06": [-31.6, -39.2, -50.8]}}, {"nucleus": "⁶⁹Ga of atom 28", "neighbours": "O at 1.82, 1.82, 1.89 and 1.89 Å; nearest metal Zn at 2.90 Å", "from_the_defect_Å": 4.36, "in_the_perfect_film": "O at 1.82, 1.82, 1.89 and 1.90 Å; nearest metal Zn at 2.91 Å", "moved_from_there_Å": 0.02, "spin_in_s,_p_and_d": {"r²SCAN": "0.001 0.002 0.001", "LAK": "0.001 0.002 0.001", "HSE06": "0.001 0.002 0.001"}, "isotropic_coupling_MHz": {"HSE06": 12.8}, "principal_values_MHz": {"HSE06": [10.9, 11.1, 16.6]}}, {"nucleus": "¹¹⁵In of atom 22", "neighbours": "O at 2.07, 2.08, 2.14, 2.17, 2.28 and 2.35 Å; nearest metal Zn at 2.90 Å", "from_the_defect_Å": 3.81, "in_the_perfect_film": "O at 2.06, 2.07, 2.16, 2.17, 2.30 and 2.40 Å; nearest metal Zn at 2.86 Å", "moved_from_there_Å": 0.07, "spin_in_s,_p_and_d": {"r²SCAN": "-0.002 -0.001 0.001", "LAK": "-0.002 -0.002 0.001", "HSE06": "-0.002 -0.001 0.001"}, "isotropic_coupling_MHz": {"HSE06": -56.1}, "principal_values_MHz": {"HSE06": [-53.9, -57.0, -57.4]}}, {"nucleus": "¹¹⁵In of atom 23", "neighbours": "O at 2.15, 2.15, 2.18, 2.22, 2.30 and 2.45 Å; H at 2.15 Å; nearest metal Zn at 2.93 Å", "from_the_defect_Å": 2.15, "in_the_perfect_film": "O at 2.15, 2.15, 2.15, 2.19, 2.22 and 2.45 Å; nearest metal Zn at 2.92 Å", "moved_from_there_Å": 0.04, "spin_in_s,_p_and_d": {"r²SCAN": "-0.006 -0.001 0.007", "LAK": "-0.006 -0.001 0.006", "HSE06": "-0.007 -0.001 0.007"}, "isotropic_coupling_MHz": {"HSE06": -174}, "principal_values_MHz": {"HSE06": [-157, -181, -185]}}, {"nucleus": "¹¹⁵In of atom 19", "neighbours": "O at 2.05, 2.05, 2.09, 2.13 and 2.46 Å; nearest metal In at 3.28 Å", "from_the_defect_Å": 4.41, "in_the_perfect_film": "O at 2.03, 2.03, 2.08 and 2.10 Å; nearest metal Ga at 3.28 Å", "moved_from_there_Å": 0.09, "spin_in_s,_p_and_d": {"r²SCAN": "-0.003 -0.001 0.004", "LAK": "-0.003 -0.002 0.004", "HSE06": "-0.003 -0.001 0.003"}, "isotropic_coupling_MHz": {"HSE06": -78.2}, "principal_values_MHz": {"HSE06": [-73.3, -80.1, -81.4]}}], "ESR_pattern's_standard_deviation_mT": {"whole": {"r²SCAN": 25.2, "LAK": 23.9, "HSE06": 26.1}, "without_the_nucleus_that_adds_most": {"r²SCAN": 18.8, "LAK": 18.7, "HSE06": 19.0}}, "run_times": ["r²SCAN single point with spin, and hyperfine couplings, in VASP (169 atoms): 1,790 s on 16 vCPUs (Intel Xeon).", "LAK single point with spin, and hyperfine couplings, in VASP (169 atoms): 2,991 s on 16 vCPUs (AMD EPYC).", "HSE06 single point with spin, and hyperfine couplings, in VASP (169 atoms): 4,732 s on 32 vCPUs (AMD EPYC)."]}